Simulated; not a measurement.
{"material": "NbS on 6H-SiC(0001)", "family": "contacts to silicon carbide", "design": {"semiconductor": "6H-SiC", "face": "(0001)", "contact": "NbS"}, "name": "NbS on 6H-SiC(0001)", "semiconductor": "6H-SiC", "semiconductor_face": "(0001)", "contact": "NbS", "contact_structure": "relaxed from COD 1539266", "contact_space_group": "P6_3/mmc", "spin": "none, so any magnetic order is left out", "terminating_element": null, "segregated_element": null, "method": "Periodic cells of alternating semiconductor and contact, each with two interfaces and its own orientation of the contact, which takes the strain. The learned potential PET-MAD chose each cell's endings and arrangement. Our DFT code then relaxed all but the semiconductor's middle in r²SCAN (PAW, 480 eV). A barrier joins r²SCAN's Fermi level to the bulk's HSE06 band edges through the electrostatic potential in that middle, with spin–orbit coupling in the valence edge. It is the named face's, and the interface energy is the mean of that face's and the opposite one's. The interface energy is against the bulk semiconductor and the strained contact, whose strain energy is the learned potential's, at the chemical potentials given, which are in the middle of any range that is left free, and against the pure element for any added atoms. That with no reservoir has each cell at the potentials that favour it least, of those that the two crystals allow. A relaxation has settled once its forces are under 0.12 eV/Å and the next step promises under 0.03 eV, or once they are under 0.35 eV/Å and two steps have gained under 0.03 eV.", "check_against_measurements": {"summary": "This method failed its comparison with measurements on such contacts. Against 8 published barriers of cleanly laid or reacted contacts on bare 6H-SiC, it was 0.39 eV off (root mean square), and 0.18 eV too high on average. Seven more, on oxygen-covered 3C-SiC, were 0.71 eV too low. Over all 15, the difference between two contacts was 0.51 eV off, which is worse than the 0.41 eV of predicting none, and had the right sign in only 12 of 23 pairs that differ by 0.2 eV or more. Most compounds, and interface energies, are unchecked. The calculated gaps are 0.11 to 0.14 eV under the measured ones in Hara's thesis (Kyoto University). So these values are this method's, and aren't known to be a real contact's.", "properties": {}}, "notes": ["with one cell, the barrier is that of the arrangement found, and another search could give a different one", "on this polar face the barrier is rough, as the potential's slope in the semiconductor's middle is followed in a straight line to the face", "every interface is clean and at 0 K; the search lets the outer 3 to 4 Å of each crystal mix, which for a reactive metal can take up most or all of the contact, as that may be only 11 Å thick", "the search is short and can miss the lowest arrangement, and the barriers have no image lowering or band bending", "the k-mesh is shifted to leave out the zone's centre, so states at a band's very edge aren't sampled; a negative barrier means that the Fermi level lies in the band, and its size is rough", "VASP supplied the band edges' small steps from the k-mesh to the true extrema, and the spin–orbit shift", "the search could add or remove outer atoms, so the element that meets the contact needn't be the one that usually ends this face"], "caution": "Some of these results are doubtful; see the notes after them.", "electron_barrier_eV": -0.41, "hole_barrier_eV": 3.32, "hse06_band_gap_eV": 2.91, "interface_energy_J_per_m2": 1.54, "interface_energy_with_no_reservoir_J_per_m2": 1.89, "values_are": "means over the cells", "cells_without_a_result": 0, "barrier_standard_error_eV": 0.27, "barrier_standard_error_is": "from the 0.27 eV by which such a contact's cells usually scatter", "chemical_potentials_against_the_elements_eV": {"Si": -0.36, "C": -0.36, "Nb": -1.07, "S": -1.07}, "cells": [{"contact_face": "(0001)", "contact_strains_percent": [-6.7, -6.7], "area_angstrom2": 24.6, "formula": "C27Nb11S12Si27", "electron_barrier_eV": -0.41, "hole_barrier_eV": 3.32, "interface_energy_J_per_m2": 1.54, "rough_electron_barrier_at_the_opposite_face_eV": 1.37, "k_mesh": [6, 6, 1], "largest_force_eV_per_angstrom": 0.058, "relaxation_settled": true, "thickest_mixed_layer_angstrom": 0.0, "contact_atoms": 23, "contact_atoms_over_3.6_angstrom_from_the_semiconductors": 15, "structure_from_the_learned_potential": {"lattice_angstrom": [[0.0, 5.329, 0.0], [-4.615, -2.664, 0.0], [1.536, 2.675, 36.906]], "species": ["S", "S", "S", "Nb", "Nb", "C", "C", "C", "Si", "Si", "Si", "C", "C", "C", "Si", "Si", "Si", "C", "C", "C", "Si", "Si", "Si", "C", "C", "C", "Si", "Si", "Si", "C", "C", "C", "Si", "Si", "Si", "C", "C", "C", "Si", "Si", "Si", "C", "C", "C", "Si", "Si", "Si", "C", "C", "C", "Si", "Si", "Si", "C", "C", "C", "Si", "Si", "Si", "S", "S", "S", "Nb", "Nb", "Nb", "S", "S", "S", "Nb", "Nb", "Nb", "S", "S", "S", "Nb", "Nb", "Nb"], "cartesian_positions_angstrom": [[-4.568, 0.862, -13.67], [-3.075, -1.728, -13.671], [-1.579, 0.863, -13.672], [-4.615, 2.663, -12.004], [-1.538, 2.664, -12.004], [-3.079, 3.492, -10.384], [-1.488, 0.919, -10.385], [-0.053, 3.583, -10.383], [-1.59, -0.859, -9.755], [-4.567, -0.859, -9.753], [-3.078, 1.718, -9.754], [-3.078, 1.759, -7.869], [-1.554, -0.882, -7.87], [-4.602, -0.881, -7.868], [-4.617, 2.663, -7.243], [-1.54, 2.663, -7.243], [-3.077, -0.001, -7.212], [-3.078, -0.001, -5.335], [-0.001, -0.0, -5.353], [-1.54, 2.664, -5.353], [-0.003, 1.775, -4.716], [-1.537, 4.439, -4.716], [-3.078, 1.778, -4.716], [0.0, 1.776, -2.831], [-1.538, 4.441, -2.831], [-3.077, 1.776, -2.831], [-1.538, 0.888, -2.204], [-3.077, -1.776, -2.204], [0.0, 3.553, -2.204], [-1.538, 0.888, -0.317], [-3.077, -1.776, -0.317], [0.0, 3.553, -0.317], [-3.077, 0.0, 0.314], [0.0, 0.0, 0.314], [-1.538, 2.664, 0.314], [-3.077, 0.0, 2.206], [0.0, 0.0, 2.206], [-1.538, 2.664, 2.206], [-1.538, 0.888, 2.831], [-3.077, -1.776, 2.831], [0.0, 3.553, 2.831], [-1.538, 0.889, 4.734], [-3.077, -1.776, 4.734], [0.0, 3.553, 4.734], [0.0, 1.777, 5.337], [-1.538, 4.441, 5.337], [-3.077, 1.777, 5.338], [-1.538, 4.443, 7.255], [-4.615, -0.886, 7.256], [-3.076, 1.778, 7.256], [-3.076, 0.002, 7.85], [-1.538, 2.666, 7.85], [-4.615, 2.666, 7.85], [-1.538, 2.667, 9.79], [-3.077, 0.001, 9.79], [-4.614, 2.666, 9.79], [-4.615, -0.887, 10.352], [-1.538, 4.444, 10.352], [-3.076, 1.778, 10.352], [-1.539, 4.45, 12.562], [-3.077, 1.785, 12.562], [-4.616, -0.879, 12.562], [-3.079, 0.012, 14.203], [-4.617, -2.652, 14.203], [-1.54, 2.677, 14.202], [-1.539, 0.901, 16.108], [-3.076, 3.564, 16.108], [-4.616, 0.9, 16.108], [-1.538, 2.676, 17.872], [-3.077, 0.011, 17.872], [-4.615, 2.676, 17.872], [-4.612, -0.879, 19.671], [-1.538, 4.455, 19.671], [-3.08, 1.785, 19.671], [-1.538, 2.675, 21.486], [-3.078, 0.012, 21.488], [-4.616, 2.677, 21.489]]}, "structure_relaxed_in_r2scan": {"lattice_angstrom": [[0.0, 5.329, 0.0], [-4.615, -2.664, 0.0], [1.529, 2.678, 36.784]], "species": ["S", "S", "S", "Nb", "Nb", "C", "C", "C", "Si", "Si", "Si", "C", "C", "C", "Si", "Si", "Si", "C", "C", "C", "Si", "Si", "Si", "C", "C", "C", "Si", "Si", "Si", "C", "C", "C", "Si", "Si", "Si", "C", "C", "C", "Si", "Si", "Si", "C", "C", "C", "Si", "Si", "Si", "C", "C", "C", "Si", "Si", "Si", "C", "C", "C", "Si", "Si", "Si", "S", "S", "S", "Nb", "Nb", "Nb", "S", "S", "S", "Nb", "Nb", "Nb", "S", "S", "S", "Nb", "Nb", "Nb"], "cartesian_positions_angstrom": [[-4.542, 0.845, -13.632], [-3.073, -1.699, -13.64], [-1.604, 0.844, -13.64], [-4.611, 2.668, -12.021], [-1.54, 2.658, -12.02], [-3.078, 3.494, -10.379], [-1.489, 0.917, -10.379], [-0.052, 3.582, -10.382], [-1.585, -0.862, -9.768], [-4.57, -0.862, -9.768], [-3.078, 1.722, -9.767], [-3.078, 1.762, -7.865], [-1.553, -0.88, -7.865], [-4.603, -0.88, -7.866], [-4.616, 2.665, -7.255], [-1.539, 2.665, -7.255], [-3.078, 0.0, -7.224], [-3.077, -0.0, -5.33], [0.0, -0.0, -5.348], [-1.539, 2.664, -5.348], [-0.002, 1.775, -4.727], [-1.537, 4.44, -4.726], [-3.077, 1.778, -4.726], [0.0, 1.776, -2.831], [-1.538, 4.441, -2.831], [-3.077, 1.776, -2.831], [-1.538, 0.888, -2.204], [-3.077, -1.776, -2.204], [0.0, 3.553, -2.204], [-1.538, 0.888, -0.317], [-3.077, -1.776, -0.317], [0.0, 3.553, -0.317], [-3.077, 0.0, 0.314], [0.0, 0.0, 0.314], [-1.538, 2.664, 0.314], [-3.077, 0.0, 2.206], [0.0, 0.0, 2.206], [-1.538, 2.664, 2.206], [-1.538, 0.888, 2.831], [-3.077, -1.776, 2.831], [0.0, 3.553, 2.831], [-1.537, 0.889, 4.73], [-3.075, -1.776, 4.73], [0.001, 3.553, 4.73], [0.002, 1.777, 5.344], [-1.536, 4.441, 5.344], [-3.075, 1.777, 5.344], [-1.533, 4.441, 7.248], [-4.608, -0.888, 7.249], [-3.071, 1.777, 7.249], [-3.07, 0.001, 7.862], [-1.531, 2.664, 7.862], [-4.609, 2.664, 7.862], [-1.526, 2.664, 9.778], [-3.065, 0.0, 9.778], [-4.604, 2.664, 9.778], [-4.603, -0.889, 10.375], [-1.527, 4.44, 10.376], [-3.065, 1.776, 10.376], [-1.542, 4.45, 12.546], [-3.08, 1.784, 12.546], [-4.62, -0.879, 12.545], [-3.09, 0.009, 14.223], [-4.622, -2.65, 14.222], [-1.546, 2.677, 14.222], [-1.533, 0.894, 16.06], [-3.069, 3.555, 16.063], [-4.611, 0.891, 16.06], [-1.532, 2.67, 17.837], [-3.08, 0.012, 17.838], [-4.62, 2.669, 17.838], [-4.602, -0.888, 19.625], [-1.543, 4.468, 19.623], [-3.097, 1.778, 19.623], [-1.55, 2.678, 21.358], [-3.081, 0.004, 21.404], [-4.615, 2.678, 21.405]]}}], "notes_on_the_results": {"notes": ["at electron barriers under 0.04 eV the Fermi level is inside r²SCAN's own conduction band, whose electrons may hold the barrier up", "the search could add or remove atoms at the chemical potentials given, as if from a reservoir, and the interface energy includes what that gained; had the two crystals been their only source, with pure elements left over, the same cells would give 1.89 J/m², or less if those elements reacted in turn"]}, "run_times": ["structure search with the learned potential PET-MAD, 2 runs (77 to 173 atoms): 401 to 740 s each on 16 vCPUs (AMD EPYC).", "r²SCAN relaxation in our DFT code (77 atoms): 90 s on 16 vCPUs (Intel Xeon).", "r²SCAN single point in our DFT code (77 atoms): 127 s on 16 vCPUs (Intel Xeon)."]}